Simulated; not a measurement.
{"formula": "KTl2NpF8", "space_group": "I-4m2", "property": "magnetic ordering temperature, exchange couplings and magnons", "method": {"name": "r²SCAN+U (U = 1 eV on Np) fit to collinear orders' energies, with a classical Monte Carlo", "program": "The DFT code and UppASD 6.0.2", "known_error": "Our tests had too few crystals with such spins to give its error."}, "notes": ["These values belong to the calculated collinear order, which may well not be the real one, and another order would have others.", "The couplings are from the energies of collinear orders, with the relaxed crystal held. 6 runs were made, in cells of up to 24 atoms. The k-meshes have 48 to 75 points.", "The Curie–Weiss temperature is much rougher than an ordering temperature, and can have the wrong sign where couplings compete.", "With the same couplings, quantum spins S would have mean-field and Curie–Weiss temperatures (S + 1)/S times as large as these classical ones.", "With a U the couplings and magnons may still be too strong. Classical spins order too low, which can hide that in the temperature.", "The remaining notes are on the crystal's structure and ground state.", "The ground state's moments on neptunium are the spins alone, without the orbital moments that spin–orbit coupling brings. The real moments on neptunium, and their order, may be quite different, or they may vanish.", "r²SCAN+U can choose the wrong magnetic order, or give one to a crystal that really has none."], "caution": "The crystal's structure or ground state is in some doubt; see the notes after the results.", "values": {"curie_temperature_K": null}, "structure": {"cell": {"a": 6.095, "c": 11.826}, "sites": [["K", "2a", 0, 0, 0], ["Tl", "2b", 0, 0, 0.5], ["Tl", "2c", 0, 0.5, 0.25], ["Np", "2d", 0, 0.5, 0.75], ["F", "16j", 0.2055, 0.2903, 0.8577]], "relaxed_in": "r²SCAN+U (U = 1 eV on Np)", "starting_structure": "a calculated one from the Alexandria database"}, "ground_state": {"method": "r²SCAN+U", "program": "dft", "energy_above_hull_meV_per_atom": 78, "magnetic_order": "ferromagnetic", "kind_of_order_is_decided_in_this_method": false}, "notes_on_the_results": {"notes": ["Because of the f moments of Np, none of the figures below is given as a value.", "They are fitted to E = −Σ J e·e over pairs of unit vectors, so a positive J favours parallel spins. There are 3 couplings, out to 8.6 Å, which take in those of longer bonds. They have as many terms as there are energies, so nothing tests the fit. The spins are Np 2.0 μB, by the orders' net moments. Spin–orbit coupling is left out, and the functional describes the f moments of Np badly, so what follows may be far from the truth.", "The chief couplings in meV, each with the first atom's number of such neighbours: Np–Np −0.04 (4 at 6.09 Å), +0.11 (8 at 7.32 Å), +0.02 (4 at 8.62 Å).", "All of one atom's couplings add up to: Np +0.82 meV.", "In the model this order is stable against every small turn, so no spiral, canting or other order lies lower.", "In a classical Monte Carlo (UppASD) it orders at 2.4 K, against 3.2 K in mean field. The Curie–Weiss temperature is +3.2 K for these classical spins.", "Magnons, by UppASD's linear spin-wave theory without anisotropy: their band is 1.8 meV wide, and the stiffness D of ħω = Dq² is 6.4 meV Å², the geometric mean of three principal values that run from 4.1 to 16. That is an exchange stiffness A of 0.02 pJ/m.", "The remaining notes are on the crystal's structure and ground state.", "The magnetic order is undecided, since the lowest states are too close to rank with confidence.", "The gap depends on the order: in r²SCAN+U and on the same k-points, another state, with opposed spins and no net moment, has a gap that is 0.16 eV wider."]}, "run_times": {"this_property": ["r²SCAN+U single point, 6 runs (24 atoms, spin-polarised): from 22 s (48 k-points) to 87 s (75 k-points) on 16 vCPUs, summing to 5.9 min.", "UppASD, classical Heisenberg Monte Carlo temperature scan with the model's ground state and spin waves (1 spin and 8 couplings per cell, supercells of some thousands of spins): 21 s on 16 vCPUs (AMD EPYC).", "Together these used 1.7 vCPU-hours."]}}